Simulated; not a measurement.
{"formula": "FeIn(BO3)2", "space_group": "R-3", "property": "lattice thermal conductivity", "of": {"temperature_K": 600}, "method": {"name": "the phonons' Boltzmann equation with three-phonon, four-phonon and isotope scattering but none by spins, and wave-like tunnelling between branches, on forces from r²SCAN+U", "program": "The DFT code, phono3py 4.13 and FourPhonon 1.3, with our own scripts for the force constants", "known_error": "In our test of r²SCAN near 300 K on 44 crystals that are bonded in three dimensions, it lay typically 13% above single crystals' measured values and 50% above polycrystals', and one in ten was off by a factor of 2. None of those was a metal or a magnet, or held hydrogen."}, "notes": ["The crystal is taken as perfectly ordered, and any mixing of its elements on one kind of site, as in a solid solution, would usually lower the conductivity, and greatly if their masses differ widely.", "The conductivity is a mean over directions, for the perfect lattice as it is at 0 K, whether or not that survives to this temperature.", "The force constants were fitted to the forces in 70 randomly displaced supercells, with Born charges found by perturbation theory with PBEsol+U, on the crystal as relaxed in that, with a U of 3.5 eV on Fe.", "The strongest bonds set the cubic forces' share, which says little of a loosely held atom.", "The carriers' medians are weighted by the heat that each mode carries, and that of the free path needn't be the product of the other two. These medians follow whichever modes still carry the heat, so more scattering can raise them.", "Branches are counted from the lowest at each wavevector.", "The phonons' mesh has 1,089 wavevectors, and a listed mode's share of the heat is that of all its equivalent wavevectors together. The modes nearest Γ also stand for the longer waves that the mesh misses, so their shares, and those of the lowest frequencies, depend on the mesh.", "Tunnelling between branches is in the conductivity, and is left out of the shares of the heat and of the medians.", "The heat capacity and the diffusivity too are the vibrations' alone.", "Wavevectors q are in the reciprocal axes of the conventional cell.", "The remaining notes are on the crystal's structure and ground state.", "In our tests on oxides, the gap in r²SCAN with a U missed measured ones by 0.5 eV on average, and was about as often too wide as too narrow.", "r²SCAN+U can choose the wrong magnetic order, or give one to a crystal that really has none."], "values": {"conductivity_W_per_m_K": 6.7, "conductivity_by_axis_W_per_m_K": {"a": 7.0, "b": 7.0, "c": 5.9}, "isotopically_pure_conductivity_W_per_m_K": 6.8, "conductivity_in_100_nm_grains_W_per_m_K": 4.8, "conductivity_by_axis_within_one_100_nm_grain_W_per_m_K": {"a": 5.3, "b": 5.3, "c": 3.8}, "frequency_below_which_heat_is_carried_in_100_nm_grains_cm-1": {"50%": 110, "90%": 290}, "percent_of_heat_by_the_lowest_three_branches_in_100_nm_grains": 70, "lattice_thermal_diffusivity_mm2_per_s": 1.8, "isochoric_heat_capacity_MJ_per_m3_K": 3.6, "heat_carriers": {"median_free_path_nm": 25, "median_speed_km_per_s": 3.8, "median_lifetime_ps": 5.2, "percent_of_heat_capacity_that_carries_half_the_heat": 0.71}, "frequency_below_which_heat_is_carried_cm-1": {"50%": 86, "90%": 242}, "percent_of_heat_by_frequency_cm-1": {"0 to 50": 24, "50 to 100": 33, "100 to 150": 21, "150 to 200": 6, "200 to 250": 7, "250 to 300": 3, "300 to 350": 1, "350 to 400": 2, "over 400": 4}, "percent_of_heat_by_branch": {"1": 26, "2": 27, "3": 26, "4": 4, "5": 4, "6": 3, "7 to 30": 11}, "modes_that_carry_the_most_heat": [{"branch": 3, "at": "q = (0, 0, 1/3)", "equivalent_wavevectors": 2, "frequency_cm-1": 50, "speed_km_per_s": 6.6, "lifetime_ps": 52, "percent_of_heat": 5.6}, {"branch": 2, "at": "q = (1/11, 0, 0)", "equivalent_wavevectors": 6, "frequency_cm-1": 35, "speed_km_per_s": 4.8, "lifetime_ps": 36, "percent_of_heat": 5.5}, {"branch": 3, "at": "q = (1/11, 0, 0)", "equivalent_wavevectors": 6, "frequency_cm-1": 64, "speed_km_per_s": 8.4, "lifetime_ps": 11, "percent_of_heat": 5.1}, {"branch": 2, "at": "q = (1/11, 0, 1/3)", "equivalent_wavevectors": 6, "frequency_cm-1": 41, "speed_km_per_s": 3.9, "lifetime_ps": 44, "percent_of_heat": 3.9}, {"branch": 1, "at": "q = (0, 1/11, 1/3)", "equivalent_wavevectors": 6, "frequency_cm-1": 43, "speed_km_per_s": 4.0, "lifetime_ps": 29, "percent_of_heat": 2.8}, {"branch": 3, "at": "q = (0, 1/11, 1/3)", "equivalent_wavevectors": 6, "frequency_cm-1": 75, "speed_km_per_s": 7.1, "lifetime_ps": 9.0, "percent_of_heat": 2.6}, {"branch": 1, "at": "q = (1/11, 0, 1/3)", "equivalent_wavevectors": 6, "frequency_cm-1": 40, "speed_km_per_s": 3.8, "lifetime_ps": 28, "percent_of_heat": 2.4}, {"branch": 1, "at": "q = (1/11, 0, 0)", "equivalent_wavevectors": 6, "frequency_cm-1": 29, "speed_km_per_s": 4.0, "lifetime_ps": 19, "percent_of_heat": 2.0}], "heat_capacity_weighted_anharmonic_linewidth_percent_of_frequency": 2.4, "cubic_forces_at_classical_thermal_displacements_percent_of_harmonic": 18, "four_phonon_percent_of_heat_carrying_phonons_scattering": 7, "tunnelling_percent_of_conductivity": 7}, "structure": {"cell": {"a": 4.74, "c": 15.019}, "sites": [["Fe", "3a", 0, 0, 0], ["In", "3b", 0, 0, 0.5], ["B", "6c", 0, 0, 0.2541], ["O", "18f", 0.0162, 0.2981, 0.7468]], "relaxed_in": "r²SCAN+U (U = 2.5 eV on Fe)", "starting_structure": "a calculated one, made by putting other elements into a structure from the Materials Project or the Crystallography Open Database and relaxing it with the learned potential PET-OMat"}, "ground_state": {"method": "r²SCAN+U", "program": "dft", "energy_above_hull_meV_per_atom": 3, "magnetic_order": "antiferromagnetic"}, "notes_on_the_results": {"notes": ["The forces are those of the antiferromagnetic state that was calculated, at 0 K. Its spins then have less symmetry than the crystal, so the fit averages the force constants over their domains, and misses the harmonic forces by 0.7%. Heat that the spins carry is left out, and so is their scattering of phonons. That scattering would lower the lattice's part, above all where the spins are disordered. In our test at 300 K, MnF₂, MnO and MnTe, and NiO and Fe₂O₃ with a U, came out at 0.7 to 1.4 times their measured conductivities, but Cr₂O₃ at 3.4 times.", "The conductivity would be 8% higher without four-phonon scattering, and 1% higher in the relaxation-time approximation.", "Our own correction for the longest sound waves, which phono3py's mesh samples poorly, gives 13% of the conductivity.", "The grains' walls are taken to scatter every phonon. The conductivity in grains includes 0.43 W/(m K) of tunnelling, which was calculated again with the walls' scattering added to the modes' widths. The values by axis within one grain include tunnelling.", "Tunnelling isn't calculated again for the mean values without four-phonon scattering and with one isotope of each element, but is held at 0.43 W/(m K).", "By the fitted force constants, the lowest optical mode at Γ is 181 cm⁻¹, moving the atoms mostly perpendicular to c, with 43% of its kinetic energy on In, 35% on O and 19% on Fe; and the lowest mode of the waves that double the cell, at q = (0, 1/2, 1), is 110 cm⁻¹, moving the atoms mostly perpendicular to c, with 66% of its kinetic energy on In and 22% on Fe. A mode can be low because its atoms are heavy, so these shares needn't show which atom is held most loosely.", "A separate calculation of its harmonic spectrum, by frozen waves, found no imaginary mode at its own wavevectors."]}, "run_times": {"this_property": ["Drawing of randomly displaced supercells: 2 s on 4 vCPUs (AMD EPYC).", "r²SCAN+U single point, 74 runs (spin-polarised): from 7 s (80 atoms, 4 k-points) to 49 s (100 atoms, 12 k-points) on 16 vCPUs (AMD EPYC), summing to 25 min.", "PBEsol+U single point (20 atoms, 48 k-points, spin-polarised): 15 s on 4 vCPUs (AMD EPYC).", "PBEsol+U single point (20 atoms, 216 k-points, spin-polarised): 17 s on 16 vCPUs (AMD EPYC).", "PBEsol+U relaxation (20 atoms, 48 k-points, spin-polarised, 5 steps): 13 s on 16 vCPUs (AMD EPYC).", "PBEsol+U single point with band energies, 3 runs (20 atoms, 216 k-points, spin-polarised): from 15 s (bands at 17 k-points) to 38 s (bands at 196 k-points) on 16 vCPUs (AMD EPYC), summing to 77 s.", "PBEsol+U DFPT permittivity and Born charges with their ground state (20 atoms, 72 k-points, further k-points of its own for the field's response, spin-polarised): 33 s on 16 vCPUs (AMD EPYC).", "phono3py and FourPhonon, phonon Boltzmann transport with three-phonon scattering and randomly sampled four-phonon processes, after a fit of force constants to given forces (10 atoms, 1,089 three-phonon q-points): 5.0 min on 16 vCPUs (AMD EPYC).", "Together these used 8.6 vCPU-hours."]}}